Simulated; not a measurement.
{"series": "Core levels after adsorption of compounds of Al on bare Co(0001)", "what_changes": "the ligands", "about": "These values are gathered from the members' own records, and the series may have further members that aren't given here. A pair of members is compared in the methods that have both. The methods disagree on it if two put it in opposite orders, each by more than any stated margin, and it's otherwise too close to tell if one is within that margin. Signs are counted likewise. A percentage is null where the mean size is within the margin. Agreement between methods doesn't show that they're right.", "quantities": [{"quantity": "Al 2p3/2 binding energy from the Fermi level, in eV", "methods_and_checks": ["Plane-wave PAW DFT in VASP 6.6.1, as the difference of total energies with and without a core hole, corrected on a surface for the hole's periodic images. Each functional takes the same structure, which r²SCAN+rVV10 in our DFT code relaxed, mostly from a learned potential's proposal. Each element's binding energies are tied to one measured line, so the functionals' agreement on their size shows little, and it's their changes between members that test them. The runs have a frozen core, and on our test molecules r²SCAN's 2p shifts of Al, Si, P and S were on average 6 to 7% larger than all-electron PySCF's, by up to 0.6 eV, and some metals' were off by as large a share or more. A small shift whose initial- and final-state parts nearly cancel can be off by a larger one. A member with unlike atoms of an element gives the sort that its note names. Unless the quantity names an element, that atom can be of another element from one member to the next, as the one that binds comes first. Outside metals each face has its own zero, its vacuum level, so a change of binding energy between faces includes that of their potentials, and spectra wouldn't show it as it stands. Members can differ in their site and coverage, and their own records have the known errors."], "members": [{"member": "AlCl3", "note": "2p3/2 of Al in AlCl3, bonded to 3 Cl, and to Co of the surface; its sort is unchecked against measurements", "r²SCAN": 73.82, "RPBE": 73.8, "PBEsol": 73.7}, {"member": "AlMe2Cl", "note": "2p3/2 of Al in AlMe2Cl, bonded to C and Cl, and to 3 Co of the surface; its own record has a doubt; its sort is unchecked against measurements", "r²SCAN": 73.16, "RPBE": 73.14, "PBEsol": 73.08}, {"member": "AlEt3", "note": "2p3/2 of Al in AlEt3, bonded to 2 C, and to 3 Co of the surface; its own record has a doubt; its sort is unchecked against measurements", "r²SCAN": 72.38, "RPBE": 72.4, "PBEsol": 72.34}], "agreement": {"margin": 0.1, "all methods": {"on_each_member's_sign": {"agree": 3, "disagree": 0}, "on_each_pair's_order": {"agree": 3, "disagree": 0}}, "RPBE against r²SCAN": {"on_each_member's_sign": {"agree": 3, "disagree": 0}, "on_each_pair's_order": {"agree": 3, "disagree": 0}, "mean_difference": -0.00667, "mean_absolute_difference_as_percent_of_the_mean_size": 0.0, "mean_absolute_difference_in_changes_between_members_as_percent_of_their_mean_size": 2.8}, "PBEsol against r²SCAN": {"on_each_member's_sign": {"agree": 3, "disagree": 0}, "on_each_pair's_order": {"agree": 3, "disagree": 0}, "mean_difference": -0.08, "mean_absolute_difference_as_percent_of_the_mean_size": 0.1, "mean_absolute_difference_in_changes_between_members_as_percent_of_their_mean_size": 5.6}}}, {"quantity": "shift of the named atom's line from the free molecule's, in eV", "methods_and_checks": ["Plane-wave PAW DFT in VASP 6.6.1, as the difference of total energies with and without a core hole, corrected on a surface for the hole's periodic images. Each functional takes the same structure, which r²SCAN+rVV10 in our DFT code relaxed, mostly from a learned potential's proposal. Each element's binding energies are tied to one measured line, so the functionals' agreement on their size shows little, and it's their changes between members that test them. The runs have a frozen core, and on our test molecules r²SCAN's 2p shifts of Al, Si, P and S were on average 6 to 7% larger than all-electron PySCF's, by up to 0.6 eV, and some metals' were off by as large a share or more. A small shift whose initial- and final-state parts nearly cancel can be off by a larger one. A member with unlike atoms of an element gives the sort that its note names. Unless the quantity names an element, that atom can be of another element from one member to the next, as the one that binds comes first. Outside metals each face has its own zero, its vacuum level, so a change of binding energy between faces includes that of their potentials, and spectra wouldn't show it as it stands. Members can differ in their site and coverage, and their own records have the known errors."], "members": [{"member": "AlCl3", "note": "2p3/2 of Al in AlCl3, bonded to 3 Cl, and to Co of the surface; counted from free AlCl3's Al bonded to 3 Cl; its sort is unchecked against measurements", "r²SCAN": -3.81, "RPBE": -3.81, "PBEsol": -3.6}, {"member": "AlMe2Cl", "note": "2p3/2 of Al in AlMe2Cl, bonded to C and Cl, and to 3 Co of the surface; counted from free AlMe2Cl's Al bonded to 2 C and Cl; its own record has a doubt; its sort is unchecked against measurements", "r²SCAN": -2.28, "RPBE": -2.41, "PBEsol": -2.18}, {"member": "AlEt3", "note": "2p3/2 of Al in AlEt3, bonded to 2 C, and to 3 Co of the surface; counted from free AlEt3's Al bonded to 3 C; its own record has a doubt; its sort is unchecked against measurements", "r²SCAN": -1.5, "RPBE": -1.66, "PBEsol": -1.44}], "agreement": {"margin": 0.1, "all methods": {"on_each_member's_sign": {"agree": 3, "disagree": 0}, "on_each_pair's_order": {"agree": 3, "disagree": 0}}, "RPBE against r²SCAN": {"on_each_member's_sign": {"agree": 3, "disagree": 0}, "on_each_pair's_order": {"agree": 3, "disagree": 0}, "mean_difference": -0.0967, "mean_absolute_difference_as_percent_of_the_mean_size": 3.8, "mean_absolute_difference_in_changes_between_members_as_percent_of_their_mean_size": 6.9}, "PBEsol against r²SCAN": {"on_each_member's_sign": {"agree": 3, "disagree": 0}, "on_each_pair's_order": {"agree": 3, "disagree": 0}, "mean_difference": 0.123, "mean_absolute_difference_as_percent_of_the_mean_size": 4.9, "mean_absolute_difference_in_changes_between_members_as_percent_of_their_mean_size": 6.5}}}, {"quantity": "Cl 2p3/2 binding energy from the Fermi level, in eV", "methods_and_checks": ["Plane-wave PAW DFT in VASP 6.6.1, as the difference of total energies with and without a core hole, corrected on a surface for the hole's periodic images. Each functional takes the same structure, which r²SCAN+rVV10 in our DFT code relaxed, mostly from a learned potential's proposal. Each element's binding energies are tied to one measured line, so the functionals' agreement on their size shows little, and it's their changes between members that test them. The runs have a frozen core, and on our test molecules r²SCAN's 2p shifts of Al, Si, P and S were on average 6 to 7% larger than all-electron PySCF's, by up to 0.6 eV, and some metals' were off by as large a share or more. A small shift whose initial- and final-state parts nearly cancel can be off by a larger one. A member with unlike atoms of an element gives the sort that its note names. Unless the quantity names an element, that atom can be of another element from one member to the next, as the one that binds comes first. Outside metals each face has its own zero, its vacuum level, so a change of binding energy between faces includes that of their potentials, and spectra wouldn't show it as it stands. Members can differ in their site and coverage, and their own records have the known errors."], "members": [{"member": "AlCl3", "note": "2p3/2 of Cl in AlCl3, bonded to Al, and to Co of the surface; its sort is unchecked against measurements", "r²SCAN": 198.6, "RPBE": 198.66, "PBEsol": 198.63}, {"member": "AlMe2Cl", "note": "2p3/2 of Cl in AlMe2Cl, bonded to Al, and to 2 Co of the surface; its own record has a doubt; its sort is unchecked against measurements", "r²SCAN": 198.84, "RPBE": 198.8, "PBEsol": 198.79}], "agreement": {"margin": 0.1, "all methods": {"on_each_member's_sign": {"agree": 2, "disagree": 0}, "on_each_pair's_order": {"agree": 1, "disagree": 0}}, "RPBE against r²SCAN": {"on_each_member's_sign": {"agree": 2, "disagree": 0}, "on_each_pair's_order": {"agree": 1, "disagree": 0}, "mean_difference": 0.01, "mean_absolute_difference_as_percent_of_the_mean_size": 0.0, "mean_absolute_difference_in_changes_between_members_as_percent_of_their_mean_size": 41.7}, "PBEsol against r²SCAN": {"on_each_member's_sign": {"agree": 2, "disagree": 0}, "on_each_pair's_order": {"agree": 1, "disagree": 0}, "mean_difference": -0.01, "mean_absolute_difference_as_percent_of_the_mean_size": 0.0, "mean_absolute_difference_in_changes_between_members_as_percent_of_their_mean_size": 33.3}}}, {"quantity": "shift from the substrate's own line, of a surface atom that the species has changed, in eV", "methods_and_checks": ["Plane-wave PAW DFT in VASP 6.6.1, as the difference of total energies with and without a core hole, corrected on a surface for the hole's periodic images. Each functional takes the same structure, which r²SCAN+rVV10 in our DFT code relaxed, mostly from a learned potential's proposal. Each element's binding energies are tied to one measured line, so the functionals' agreement on their size shows little, and it's their changes between members that test them. The runs have a frozen core, and on our test molecules r²SCAN's 2p shifts of Al, Si, P and S were on average 6 to 7% larger than all-electron PySCF's, by up to 0.6 eV, and some metals' were off by as large a share or more. A small shift whose initial- and final-state parts nearly cancel can be off by a larger one. A member with unlike atoms of an element gives the sort that its note names. Unless the quantity names an element, that atom can be of another element from one member to the next, as the one that binds comes first. Outside metals each face has its own zero, its vacuum level, so a change of binding energy between faces includes that of their potentials, and spectra wouldn't show it as it stands. Members can differ in their site and coverage, and their own records have the known errors."], "members": [{"member": "AlCl3", "note": "2p3/2 of surface Co bonded to 9 Co, and to Al of the species; its own record has a doubt; its sort is unchecked against measurements", "r²SCAN": -0.09, "RPBE": -0.09, "PBEsol": -0.13}, {"member": "AlMe2Cl", "note": "2p3/2 of surface Co bonded to 9 Co, and to C and Al of the species; its own record has a doubt; its sort is unchecked against measurements", "r²SCAN": -0.02, "RPBE": -0.01, "PBEsol": -0.03}, {"member": "AlEt3", "note": "2p3/2 of surface Co bonded to 9 Co, and to C and Al of the species; its own record has a doubt; its sort is unchecked against measurements", "r²SCAN": -0.01, "RPBE": 0.0, "PBEsol": -0.02}], "agreement": {"margin": 0.1, "all methods": {"on_each_member's_sign": {"agree": 0, "disagree": 0, "too_close_to_tell": 3}, "on_each_pair's_order": {"agree": 0, "disagree": 0, "too_close_to_tell": 3}}, "RPBE against r²SCAN": {"on_each_member's_sign": {"agree": 0, "disagree": 0, "too_close_to_tell": 3}, "on_each_pair's_order": {"agree": 0, "disagree": 0, "too_close_to_tell": 3}, "mean_difference": 0.00667, "mean_absolute_difference_as_percent_of_the_mean_size": null, "mean_absolute_difference_in_changes_between_members_as_percent_of_their_mean_size": null}, "PBEsol against r²SCAN": {"on_each_member's_sign": {"agree": 0, "disagree": 0, "too_close_to_tell": 3}, "on_each_pair's_order": {"agree": 0, "disagree": 0, "too_close_to_tell": 3}, "mean_difference": -0.02, "mean_absolute_difference_as_percent_of_the_mean_size": null, "mean_absolute_difference_in_changes_between_members_as_percent_of_their_mean_size": null}}}, {"quantity": "C 1s binding energy from the Fermi level, in eV", "methods_and_checks": ["Plane-wave PAW DFT in VASP 6.6.1, as the difference of total energies with and without a core hole, corrected on a surface for the hole's periodic images. Each functional takes the same structure, which r²SCAN+rVV10 in our DFT code relaxed, mostly from a learned potential's proposal. Each element's binding energies are tied to one measured line, so the functionals' agreement on their size shows little, and it's their changes between members that test them. The runs have a frozen core, and on our test molecules r²SCAN's 2p shifts of Al, Si, P and S were on average 6 to 7% larger than all-electron PySCF's, by up to 0.6 eV, and some metals' were off by as large a share or more. A small shift whose initial- and final-state parts nearly cancel can be off by a larger one. A member with unlike atoms of an element gives the sort that its note names. Unless the quantity names an element, that atom can be of another element from one member to the next, as the one that binds comes first. Outside metals each face has its own zero, its vacuum level, so a change of binding energy between faces includes that of their potentials, and spectra wouldn't show it as it stands. Members can differ in their site and coverage, and their own records have the known errors."], "members": [{"member": "AlMe2Cl", "note": "1s of C in AlMe2Cl, bonded to 3 H, and to 2 Co of the surface; its own record has a doubt; its sort is unchecked against measurements", "r²SCAN": 283.97, "RPBE": 284.05, "PBEsol": 284.09}, {"member": "AlEt3", "note": "1s of C in AlEt3, bonded to 2 H and C, and to 2 Co of the surface; its own record has a doubt; its sort is unchecked against measurements", "r²SCAN": 284.11, "RPBE": 284.19, "PBEsol": 284.28}], "agreement": {"margin": 0.1, "all methods": {"on_each_member's_sign": {"agree": 2, "disagree": 0}, "on_each_pair's_order": {"agree": 1, "disagree": 0}}, "RPBE against r²SCAN": {"on_each_member's_sign": {"agree": 2, "disagree": 0}, "on_each_pair's_order": {"agree": 1, "disagree": 0}, "mean_difference": 0.08, "mean_absolute_difference_as_percent_of_the_mean_size": 0.0, "mean_absolute_difference_in_changes_between_members_as_percent_of_their_mean_size": 0.0}, "PBEsol against r²SCAN": {"on_each_member's_sign": {"agree": 2, "disagree": 0}, "on_each_pair's_order": {"agree": 1, "disagree": 0}, "mean_difference": 0.145, "mean_absolute_difference_as_percent_of_the_mean_size": 0.1, "mean_absolute_difference_in_changes_between_members_as_percent_of_their_mean_size": 35.7}}}]}